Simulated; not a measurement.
{"material": "amorphous SiO₂/largely crystalline HfO₂ with an oxide layer of 75% Sc and 25% Mg", "family": "dipole layers between amorphous silica and largely crystalline hafnia", "design": {"dopant": "Mg", "codopant": "Sc", "share": 75}, "added_cations_1e14_per_cm2": {"Mg": 1.81, "Sc": 5.44}, "method": "Learned potentials made this structure. NEP89 quenched the two films, and PET-MAD relaxed them, and then, with every mass set to 25 u, melted the middle of the stack at 5000 K, held it at 3200 K for 4.5 ps, cooled it to 1400 K in 9 ps and then to 100 K, and relaxed it. r²SCAN at 500 eV (PAW, Γ point, dipole correction) then relaxed it for up to 12 steps, towards 0.12 eV/Å. Atoms tagged 0 stayed where the potentials put them, and those tagged 2 moved as one body. The undoped stacks' and crystalline oxides' values were calculated beforehand in the DFT code, with the same PAW files. A threshold shift is the vacuum step of a blank, which is the same stack with a layer of HfO₂, less this stack's.", "check_against_measurements": "This method missed its check: for six elements, differences between mean shifts were 0.32 V off, where 0.25 was allowed and predicting no change gives 0.44. That supports a large change's direction, and not its size. The other quantities are unchecked. Measured with Sc alone, in other stacks: −0.05 V for a whole film of its oxide, with fixed charge taken out (Adachi et al., ECS Transactions 11(4), 157, 2007).", "limits": "There is no silicon channel, gate metal or fixed charge, and the layer was put at the interface by hand. The potentials have no explicit long-range electrostatics. PET-MAD's energies favour large dipoles more than r²SCAN's do, so it probably exaggerates differences between layers. The slab's free faces can set its gap. The melt's height is fixed by an assumed volume for each oxide, which the added thickness mostly repeats.", "note": "This is one small glass. Its step scatters from glass to glass by 0.6 to 1.2 V, depending on the layer, so only the mean of many is a prediction. A state's shares are as the DFT code divides it among the atoms, and another division would give other shares.", "zero_of_the_shifts": "The blank only adds HfO₂ to HfO₂, which should shift nothing, yet its vacuum step lies 0.26 ± 0.05 V from that of the stack with no layer, for an unknown cause. So the zero of these shifts is unsure by about that much, and those from the blank were mostly more negative than the measured ones. This layer's mean shift is negative from the blank and positive from the stack with no layer, so the calculation doesn't show which way it moves a threshold.", "threshold_shift_of_all_cells_V": {"mean": -0.183, "standard_error": 0.07, "cells": 128, "mean_from_the_stack_with_no_layer": 0.082}, "r2SCAN": {"vacuum_step_hafnia_less_silica_eV": -1.557, "slab_gap_eV": 4.253, "highest_filled_state_shares": {"O": 0.95, "Si": 0.01, "Hf": 0.02, "Sc": 0.01, "Mg": 0.0}, "lowest_empty_state_shares": {"O": 0.38, "Si": 0.0, "Hf": 0.62, "Sc": 0.0, "Mg": 0.0}, "threshold_shift_V": -0.442, "largest_force_left_eV_per_angstrom": 0.117, "dopants": {"Mg": {"effective_coordination_number": 4.43, "oxygen_bond_angstrom": 2.014, "share_of_its_oxygens_on_Si": 0.44, "share_of_its_oxygens_on_Hf": 0.33}, "Sc": {"effective_coordination_number": 4.77, "oxygen_bond_angstrom": 2.076, "share_of_its_oxygens_on_Si": 0.42, "share_of_its_oxygens_on_Hf": 0.58}}, "Si_O_Si_bridges": 42, "oxygens_on_one_Si": 12, "O_O_bonds": 0}, "HSE06_on_that_structure": {"vacuum_step_hafnia_less_silica_eV": -1.707, "slab_gap_eV": 5.313}, "structure_from_the_learned_potentials": {"cell_angstrom": [10.5, 10.5, 28.0], "elements": "O O O O Si O O Si O O O Si O O Si O O Si O O O O O O O O O O Si O Si O Si O O Si O Si O O O O Si O Si O O Si O O Si Si Si O O Si O O O O O Si Si O Si Si O Si Si Si O O O O O O O O O O O Hf Hf O Hf Hf O O O O O O O O O O O O O Hf O Hf O Hf O O O Hf O O O O Hf O O O O O Hf O Hf O Hf Hf Hf Hf Hf Hf Hf Hf O O O Hf Hf O O Hf O O O Hf O Hf O O Sc O O Sc O Sc Sc O Sc Mg O O Sc O Mg O O", "tags": "1011110101001111001100110100100110001000100101010101011100000001010010011121111122212121112221212222221212111222111122121121111121221222222211121111111111111111111", "positions_angstrom": [[0.954, 1.662, 9.85], [8.316, 8.392, 5.239], [2.777, 4.961, 13.685], [0.945, 9.934, 12.843], [1.763, 0.11, 14.124], [8.533, 1.762, 14.177], [6.318, 6.711, 5.06], [3.725, 3.567, 10.084], [1.421, 1.264, 5.314], [5.873, 1.066, 10.35], [6.534, 1.057, 5.739], [5.37, 5.598, 5.752], [3.843, 9.995, 9.921], [4.183, 4.984, 9.364], [8.752, 7.523, 10.72], [0.072, 2.912, 11.991], [9.181, 1.003, 5.381], [1.27, 0.757, 8.611], [5.327, 8.218, 13.054], [7.304, 2.922, 11.746], [0.269, 9.429, 5.515], [5.67, 9.144, 5.547], [7.693, 7.29, 14.159], [3.288, 7.535, 8.83], [2.613, 5.385, 7.355], [4.669, 3.235, 11.379], [7.86, 4.992, 7.917], [8.038, 2.604, 7.097], [5.926, 4.822, 14.595], [3.978, 0.631, 5.515], [2.709, 4.539, 5.971], [9.116, 6.226, 9.818], [2.71, 8.837, 9.679], [3.137, 3.019, 6.268], [5.168, 0.045, 7.813], [8.206, 8.943, 8.139], [1.432, 9.677, 9.105], [0.126, 0.5, 5.898], [1.202, 4.577, 5.379], [2.591, 0.856, 7.684], [3.078, 9.643, 14.318], [9.595, 8.329, 7.561], [6.825, 8.054, 5.822], [7.427, 7.17, 11.604], [2.78, 1.459, 6.184], [3.98, 2.226, 9.155], [8.992, 4.563, 5.577], [6.595, 7.208, 13.008], [10.44, 6.802, 5.587], [5.642, 1.316, 13.042], [10.389, 5.257, 6.06], [1.01, 8.416, 12.238], [3.793, 6.082, 8.196], [10.062, 7.958, 11.616], [9.861, 3.759, 9.683], [5.895, 2.123, 11.637], [3.939, 5.173, 5.083], [8.042, 10.459, 7.574], [7.034, 8.044, 7.451], [0.086, 0.824, 7.51], [4.993, 6.322, 7.153], [9.786, 8.22, 5.945], [7.77, 4.099, 6.567], [8.29, 8.761, 9.74], [9.235, 4.966, 8.786], [4.703, 0.725, 9.256], [6.305, 4.276, 5.909], [5.329, 0.082, 6.19], [0.633, 3.109, 10.516], [7.97, 1.132, 6.462], [10.423, 5.112, 7.694], [2.216, 8.242, 11.124], [8.932, 7.082, 19.254], [4.191, 3.528, 19.325], [5.833, 7.058, 22.885], [0.13, 6.912, 15.572], [3.881, 5.083, 17.322], [4.969, 3.6, 15.136], [4.34, 1.8, 17.415], [1.571, 1.82, 17.185], [8.596, 1.807, 21.123], [1.876, 8.804, 22.512], [4.462, 0.055, 21.412], [1.151, 4.064, 15.72], [9.709, 3.557, 21.412], [8.023, 5.196, 18.931], [5.874, 5.302, 20.929], [9.001, 5.275, 17.15], [9.368, 0.123, 19.268], [6.916, 0.234, 18.644], [8.275, 7.053, 22.938], [3.023, 0.055, 22.936], [3.347, 5.305, 21.124], [2.163, 1.645, 14.026], [0.582, 7.057, 22.884], [3.76, 7.055, 19.184], [5.833, 3.554, 22.887], [0.625, 8.803, 20.927], [3.023, 3.554, 22.94], [1.875, 5.304, 22.512], [8.274, 0.054, 22.936], [7.128, 8.804, 22.513], [1.594, 7.424, 13.431], [1.876, 1.802, 22.512], [3.911, 8.94, 17.22], [0.624, 5.305, 20.925], [1.382, 8.394, 17.595], [2.822, 8.923, 18.931], [6.121, 5.9, 15.777], [3.346, 1.806, 21.123], [8.598, 8.804, 21.123], [8.595, 5.306, 21.122], [0.383, 3.56, 17.485], [9.585, 1.833, 17.258], [6.224, 5.646, 18.219], [1.721, 3.427, 19.048], [8.274, 3.556, 22.939], [5.874, 1.797, 20.93], [5.378, 10.414, 17.369], [0.623, 1.796, 20.928], [4.982, 6.939, 17.11], [4.14, 10.498, 19.284], [7.126, 1.803, 22.514], [8.032, 8.986, 18.818], [5.452, 3.642, 17.68], [2.769, 5.169, 18.974], [2.846, 1.754, 18.792], [8.859, 3.228, 12.978], [4.461, 3.556, 21.416], [8.124, 1.89, 18.649], [3.023, 7.054, 22.937], [5.874, 8.802, 20.929], [1.07, 5.606, 18.077], [9.712, 0.056, 21.41], [7.126, 5.304, 22.514], [3.346, 8.805, 21.122], [0.583, 3.557, 22.881], [4.461, 7.057, 21.413], [5.834, 0.056, 22.885], [0.582, 0.055, 22.884], [3.636, 7.08, 15.421], [0.24, 0.125, 17.431], [6.922, 3.453, 19.124], [9.712, 7.055, 21.41], [6.903, 2.343, 16.92], [9.301, 8.994, 17.326], [1.965, 8.248, 15.58], [5.86, 0.107, 15.483], [2.129, 3.804, 10.433], [10.31, 7.059, 17.496], [5.619, 5.759, 13.244], [6.741, 1.892, 14.892], [3.636, 6.74, 13.475], [6.38, 8.41, 17.706], [8.678, 5.893, 15.1], [4.962, 10.05, 13.786], [1.624, 0.073, 18.942], [0.923, 10.15, 15.507], [2.794, 3.34, 14.816], [9.683, 4.965, 13.706], [0.945, 5.55, 14.281], [7.368, 4.121, 14.403], [9.434, 3.596, 19.221]]}, "structure_after_r2SCAN": {"cell_angstrom": [10.5, 10.5, 28.0], "elements": "O O O O Si O O Si O O O Si O O Si O O Si O O O O O O O O O O Si O Si O Si O O Si O Si O O O O Si O Si O O Si O O Si Si Si O O Si O O O O O Si Si O Si Si O Si Si Si O O O O O O O O O O O Hf Hf O Hf Hf O O O O O O O O O O O O O Hf O Hf O Hf O O O Hf O O O O Hf O O O O O Hf O Hf O Hf Hf Hf Hf Hf Hf Hf Hf O O O Hf Hf O O Hf O O O Hf O Hf O O Sc O O Sc O Sc Sc O Sc Mg O O Sc O Mg O O", "tags": "1011110101001111001100110100100110001000100101010101011100000001010010011121111122212121112221212222221212111222111122121121111121221222222211121111111111111111111", "positions_angstrom": [[0.956, 1.654, 9.853], [8.316, 8.392, 5.239], [2.643, 5.082, 13.395], [0.884, 10.047, 12.599], [1.703, 0.204, 13.889], [8.495, 1.867, 14.018], [6.318, 6.711, 5.06], [3.711, 3.579, 10.032], [1.421, 1.264, 5.314], [5.888, 1.09, 10.232], [6.534, 1.057, 5.739], [5.37, 5.598, 5.752], [3.822, 10.018, 9.91], [4.198, 4.995, 9.35], [8.708, 7.529, 10.662], [0.106, 2.956, 11.972], [9.181, 1.003, 5.381], [1.27, 0.757, 8.611], [5.196, 8.284, 12.771], [7.308, 2.96, 11.526], [0.269, 9.429, 5.515], [5.67, 9.144, 5.547], [7.489, 7.412, 13.998], [3.298, 7.542, 8.815], [2.613, 5.385, 7.355], [4.658, 3.248, 11.314], [7.86, 4.992, 7.917], [8.038, 2.604, 7.097], [5.789, 4.858, 14.322], [3.978, 0.631, 5.515], [2.709, 4.539, 5.971], [9.131, 6.241, 9.786], [2.713, 8.843, 9.646], [3.137, 3.019, 6.268], [5.168, 0.045, 7.813], [8.206, 8.943, 8.139], [1.424, 9.669, 9.087], [0.126, 0.5, 5.898], [1.202, 4.577, 5.379], [2.591, 0.856, 7.684], [3.006, 9.725, 14.075], [9.595, 8.329, 7.561], [6.825, 8.054, 5.822], [7.347, 7.145, 11.456], [2.78, 1.459, 6.184], [3.956, 2.242, 9.105], [8.992, 4.563, 5.577], [6.451, 7.261, 12.806], [10.44, 6.802, 5.587], [5.651, 1.339, 12.864], [10.389, 5.257, 6.06], [0.939, 8.495, 12.117], [3.793, 6.082, 8.196], [10.004, 7.991, 11.548], [9.848, 3.754, 9.681], [5.907, 2.16, 11.484], [3.939, 5.173, 5.083], [8.042, 10.459, 7.574], [7.034, 8.044, 7.451], [0.086, 0.824, 7.51], [4.993, 6.322, 7.153], [9.786, 8.22, 5.945], [7.77, 4.099, 6.567], [8.272, 8.8, 9.731], [9.235, 4.966, 8.786], [4.672, 0.741, 9.213], [6.305, 4.276, 5.909], [5.329, 0.082, 6.19], [0.641, 3.114, 10.488], [7.97, 1.132, 6.462], [10.423, 5.112, 7.694], [2.208, 8.222, 11.082], [8.746, 7.151, 18.944], [4.004, 3.594, 19.015], [5.621, 7.121, 22.572], [-0.067, 6.977, 15.316], [3.697, 5.122, 16.995], [4.83, 3.635, 14.827], [4.19, 1.862, 17.114], [1.401, 1.89, 16.889], [8.384, 1.869, 20.81], [1.664, 8.866, 22.199], [4.25, 0.117, 21.1], [1.004, 4.146, 15.431], [9.498, 3.619, 21.099], [7.844, 5.256, 18.632], [5.662, 5.364, 20.616], [8.828, 5.319, 16.859], [9.186, 0.186, 18.964], [6.74, 0.303, 18.327], [8.063, 7.115, 22.625], [2.811, 0.117, 22.623], [3.135, 5.368, 20.811], [2.133, 1.726, 13.794], [0.37, 7.119, 22.571], [3.579, 7.115, 18.874], [5.621, 3.617, 22.574], [0.413, 8.865, 20.614], [2.812, 3.617, 22.627], [1.663, 5.367, 22.199], [8.062, 0.116, 22.623], [6.916, 8.866, 22.2], [1.475, 7.546, 13.345], [1.664, 1.865, 22.199], [3.679, 9.013, 16.911], [0.412, 5.368, 20.613], [1.175, 8.47, 17.342], [2.63, 8.992, 18.643], [5.965, 5.893, 15.54], [3.134, 1.868, 20.81], [8.386, 8.866, 20.81], [8.383, 5.368, 20.809], [0.208, 3.629, 17.181], [9.42, 1.897, 16.972], [6.041, 5.713, 17.953], [1.538, 3.494, 18.743], [8.062, 3.618, 22.626], [5.662, 1.859, 20.617], [5.184, 10.457, 17.089], [0.411, 1.858, 20.615], [4.82, 6.986, 16.822], [3.954, 10.56, 18.984], [6.914, 1.865, 22.201], [7.853, 9.057, 18.492], [5.291, 3.715, 17.387], [2.596, 5.23, 18.654], [2.674, 1.829, 18.472], [8.815, 3.304, 12.793], [4.249, 3.618, 21.103], [7.947, 1.964, 18.354], [2.812, 7.116, 22.624], [5.662, 8.865, 20.616], [0.905, 5.675, 17.77], [9.5, 0.118, 21.098], [6.914, 5.367, 22.201], [3.134, 8.867, 20.81], [0.371, 3.619, 22.569], [4.25, 7.119, 21.1], [5.622, 0.118, 22.572], [0.37, 0.117, 22.571], [3.54, 7.158, 15.144], [0.069, 0.194, 17.143], [6.739, 3.519, 18.851], [9.5, 7.118, 21.098], [6.772, 2.454, 16.646], [9.107, 9.073, 17.009], [1.895, 8.35, 15.372], [5.755, 0.154, 15.246], [2.118, 3.826, 10.354], [10.132, 7.126, 17.216], [5.478, 5.83, 13.004], [6.668, 1.936, 14.658], [3.5, 6.862, 13.182], [6.178, 8.477, 17.42], [8.538, 5.988, 14.84], [4.886, 10.101, 13.544], [1.449, 0.151, 18.648], [0.842, 10.225, 15.246], [2.678, 3.468, 14.532], [9.546, 5.101, 13.424], [0.808, 5.655, 14.041], [7.243, 4.189, 14.12], [9.252, 3.663, 18.919]]}, "run_times": ["melt and quench of 2 cells with the learned potential PET-MAD, 64 runs (163 atoms): 2,967 to 6,470 s each on 4 vCPUs (AMD EPYC, Intel Xeon).", "r²SCAN relaxation, 128 runs (163 atoms): 99 to 826 s each on 16 vCPUs (AMD EPYC, Intel Xeon).", "HSE06 single point, 4 runs (163 atoms): 669 to 952 s each on 16 vCPUs (Intel Xeon)."]}